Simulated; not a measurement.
{"formula": "SnS2", "space_group": "Fd-3m", "property": "spin–orbit splittings at the band edges", "method": {"name": "r²SCAN with spin–orbit coupling", "program": "dft", "known_error": "In our tests on 11 semiconductors with no atom heavier than tellurium, r²SCAN's split-off energies were typically 5% under the measured ones (in Carrier and Wei, arXiv:cond-mat/0403409), while its gaps are usually too narrow, and its spin splittings have had only one test against measurement (Sakano et al., arXiv:1205.3005)."}, "notes": ["The bands, and so the gap, were made self-consistent with spin–orbit coupling, with no atom moved.", "The crystal has an inversion, which with time reversal keeps every level twofold, so no band's spins are split.", "Coordinates of k are in the reciprocal axes of the conventional cell.", "The remaining notes are on the crystal's structure and ground state.", "The gap in r²SCAN is typically 20 to 30% too narrow, by our tests."], "structure": {"origin_choice": 2, "cell": {"a": 10.44}, "sites": [["Sn", "16c", 0, 0, 0], ["S", "32e", 0.2469, 0.2469, 0.2469]], "relaxed_in": "r²SCAN", "starting_structure": "a calculated one from the Materials Project"}, "values": {"r²SCAN_gap_without_the_coupling_eV": 1.54, "r²SCAN_gap_with_the_coupling_eV": 1.53, "valence_top_at": "near k = (0.66, 0.66, 0.01)", "conduction_bottom_at": "Γ", "valence_spin_splitting_meV": 0, "valence_spin_splitting_coefficient_α_eV_Å": 0, "conduction_split_off_energy_eV": 0.007, "conduction_spin_splitting_meV": 0, "conduction_spin_splitting_coefficient_α_eV_Å": 0}, "measured": ["Measured on SnS2 (2H): band gap 2.18 eV.", "Measured on SnS2 (P-3m1): band gap 2.31 eV.", "Measured on SnS2 (P-3m1): band gap 2.17 eV."], "ground_state": {"method": "r²SCAN", "program": "dft", "energy_above_hull_meV_per_atom": 0, "magnetic_order": "none"}, "notes_on_the_results": {"notes": ["Without the coupling, the conduction edge at Γ is a threefold level. With it, the edge there is twofold, counting spins, and a fourfold level lies 6.8 meV higher, which is the split-off energy.", "Without the coupling, the valence edge isn't a threefold level that lies clear of the other bands, so it gets no split-off energy."]}, "run_times": {"this_property": ["r²SCAN+SOC single point with band energies (12 atoms, 3×3×3 k-mesh, with a search for the band edges): 60 s on 16 vCPUs (AMD EPYC)."]}}